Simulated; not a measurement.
{"formula": "TiN", "space_group": "Fm-3m", "property": "surface energy and work function", "of": {"face": "(1 1 0)", "termination": "half a plane of TiN, with TiN at 1.50 Å beneath it as cut"}, "method": {"name": "r²SCAN on a slab", "program": "dft", "known_error": "In our r²SCAN tests, work functions were 0.2 eV too low on average and up to 0.7 (37 faces of 16 crystals), and five elements' mean surface energies within 21% of measurement; compounds' are untested."}, "notes": ["The surface stress is rough: in our test on one face of a metal, it went from 0.8 to 1.9 N/m with the mesh and the thickness.", "The cut leaves half of one plane on each side, and a face that ends in a whole plane can have very different values.", "The cut breaks 55.3 Ti–Ti (2.99 Å) and 31.6 Ti–N (2.12 Å) bonds per nm², for the two new faces together.", "The slab is bare and stoichiometric. A learned potential (PET-OMat) chose its cut and starting positions, from which r²SCAN relaxed it. A reconstruction may have been missed, and no other thickness was tried."], "values": {"surface_energy_J_per_m2": 2.27, "work_function_eV": 2.82, "tensile_surface_stress_averaged_over_directions_N_per_m": 2.3, "outer_atoms_move_out_from_slab_middle_A": {"Ti": -0.25, "N": -0.06}}, "measured": ["Measured on TiN (Fm-3m): work function 3.75 eV.", "Measured on TiN (Fm-3m): work function 4.7 eV."], "structure": {"cell": {"a": 4.232}, "sites": [["Ti", "4a", 0, 0, 0], ["N", "4b", 0.5, 0.5, 0.5]], "relaxed_in": "r²SCAN", "starting_structure": "a measured one from the Crystallography Open Database", "slab": {"atoms": 40, "thickness_A": 15.0, "surface_cell": {"a": 4.23, "b": 5.99, "gamma": 90.0}}}, "ground_state": {"method": "r²SCAN", "program": "dft", "energy_above_hull_meV_per_atom": 0, "magnetic_order": "none"}, "notes_on_the_results": {"notes": ["Another cut of this face gives 2.96 J/m²."]}, "run_times": {"this_property": ["The learned potential PET-OMat, screening and relaxations of candidate slabs, 3 runs (at most 112 atoms): from 17 s (1 face) to 31 s (7 faces) on 16 vCPUs, summing to 70 s.", "r²SCAN relaxation in a fixed cell, 4 runs (cell with vacuum): from 18 s (14 atoms, 169 k-points, 5 steps) to 81 s (40 atoms, 63 k-points, 4 steps) on 16 vCPUs, summing to 3.0 min.", "r²SCAN single point, 5 runs: from 11 s (14 atoms, 361 k-points, cell with vacuum) to 38 s (4 atoms, 5,720 k-points) on 4 vCPUs (AMD EPYC), summing to 2.1 min.", "r²SCAN single point, 3 runs (cell with vacuum): from 11 s (20 atoms, 247 k-points) to 30 s (40 atoms, 130 k-points) on 16 vCPUs (AMD EPYC), summing to 58 s.", "Together these used 91 vCPU-minutes.", "These runs were for 4 cuts of its faces together."]}}